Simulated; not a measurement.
{"formula": "Ta2MoSe2S4", "space_group": "P3m1", "property": "magnetic moments under pressure", "method": {"name": "r²SCAN+rVV10, from cells of slightly less and more volume with the shape and atoms relaxed, at 0 K", "program": "dft", "known_error": "In our tests of r²SCAN on three strongly magnetic metals, the net moment's fall with pressure was within 12% of the measured one in two of them, but three times too small in YFe₂, and in 29 crystals whose d ln m/d ln V was 1 or more, another meta-GGA found no magnetic order in half, and typically differed by a factor of two in the rest."}, "notes": ["Its molecules, chains or layers are only weakly bound to one another, so the modulus, and any slope per GPa, is rough.", "The values leave out spin–orbit coupling.", "The remaining notes are on the crystal's structure and ground state.", "The magnetic orders were compared without spin–orbit coupling, which is strong on Ta, and can change which is lowest."], "caution": "Some of these results are doubtful; see the notes after them.", "values": {"log_moment_slope_with_log_volume": 1.06, "hydrostatic_bulk_modulus_GPa": 35.6}, "structure": {"cell": {"a": 3.319, "c": 19.379}, "sites": [["Ta", "1a", 0, 0, 0], ["Ta", "1b", "1/3", "2/3", 0.3181], ["Mo", "1a", 0, 0, 0.6454], ["Se", "1b", "1/3", "2/3", 0.5601], ["Se", "1b", "1/3", "2/3", 0.7306], ["S", "1a", 0, 0, 0.2377], ["S", "1a", 0, 0, 0.3985], ["S", "1b", "1/3", "2/3", 0.0804], ["S", "1b", "1/3", "2/3", 0.9196]], "relaxed_in": "r²SCAN+rVV10", "starting_structure": "a calculated one from the Alexandria database"}, "ground_state": {"method": "r²SCAN+rVV10", "program": "dft", "energy_above_hull_meV_per_atom": 8, "magnetic_order": "ferromagnetic", "kind_of_order_is_decided_in_this_method": false}, "notes_on_the_results": {"notes": ["With 2% less and more volume (steps of 0.02 in ln V), and the shape and atoms relaxed, in the same magnetic order, the pressure changes by +0.82 and −0.60 GPa, which is a bulk modulus of 35.6 GPa. Each 1% of volume changes a by 0.12% and c by 0.77%.", "The integral of the spin density's size, which is 0.16 μB per atom, changes by −1.72% when squeezed and by +2.52% when stretched, so d ln m/d ln V is 1.06. The net moment changes by −0.018 and +0.031 μB per formula unit.", "Its elastic constants didn't settle whether the structure is mechanically stable, and these results are for it with its symmetry kept.", "The remaining notes are on the crystal's structure and ground state.", "The magnetic order is undecided, since the lowest states are too close to rank with confidence. DFT often gives a metal weak moments that the real one lacks, so this one's may not be real."]}, "run_times": {"this_property": ["r²SCAN+rVV10 relaxation in a fixed cell, 5 runs (9 atoms, 450 k-points, spin-polarised): from 22 s (1 step) to 58 s (5 steps) on 16 vCPUs (AMD EPYC), summing to 3.4 min."]}}